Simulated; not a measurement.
{"formula": "Tl3AsO4", "space_group": "P6_3", "property": "spontaneous polarisation and its reversal", "method": {"name": "r²SCAN, by the Berry phase along a path from a relaxed non-polar structure, at 0 K", "program": "The DFT code, with our own scripts for that structure, the path, the branch and the barrier", "known_error": "No measurement tests this route's polarisation, but those of 22 ferroelectric phases were typically 28% from the measured ones in our tests."}, "notes": ["The reference was relaxed with its symmetry held, and is given with its own axes, origin and order of sites.", "Of three far references that were found, DFT was given only the two that a learned potential, PET-OMat, chose after relaxing each itself. No value here is the potential's.", "References were sought only in the crystal's primitive cell. An antipolar order that needs a larger cell wasn't tried, and could lie far lower, even below the crystal.", "The tests that give the known error had no compound of Tl.", "The values leave out spin–orbit coupling.", "The remaining notes are on the crystal's structure and ground state.", "The gap in r²SCAN is typically 20 to 30% too narrow, by our tests."], "caution": "Some of these results are doubtful; see the notes after them.", "values": {"spontaneous_polarisation_μC_per_cm2": null, "switching_barrier_upper_bound_meV_per_atom": 45.0, "polar_well_depth_upper_bound_meV_per_atom": 40.9, "ideal_switching_field_upper_bound_MV_per_cm": null, "polarisation_by_this_route_μC_per_cm2": 0, "reference_band_gap_eV": 3.08, "reference_energy_above_the_crystal_meV_per_atom": 40.9, "reference_structure": {"space_group": "P2_1/m", "cell": {"a": 7.747, "b": 5.871, "c": 7.889, "beta": 114.82}, "sites": [["Tl", "2e", 0.1194, 0.25, 0.2831], ["Tl", "2e", 0.2836, 0.25, 0.8896], ["Tl", "2e", 0.657, 0.25, 0.3981], ["As", "2e", 0.7254, 0.25, 0.8773], ["O", "2e", 0.6835, 0.25, 0.0721], ["O", "2e", 0.9612, 0.25, 0.9335], ["O", "4f", 0.3726, 0.5091, 0.2458]]}}, "structure": {"cell": {"a": 8.737, "c": 5.206}, "sites": [["Tl", "6c", 0.089, 0.3623, 0], ["As", "2b", "1/3", "2/3", 0.4849], ["O", "2b", "1/3", "2/3", 0.1552], ["O", "6c", 0.1249, 0.5253, 0.5853]], "relaxed_in": "r²SCAN", "starting_structure": "a calculated one from the Materials Project"}, "ground_state": {"method": "r²SCAN", "program": "dft", "energy_above_hull_meV_per_atom": 0, "magnetic_order": "none"}, "notes_on_the_results": {"notes": ["Those differ slightly, which adds to the error of any difference between the runs, and can by itself fail a check.", "The polarisation is given as this route's and not as the crystal's, since another route gives a much larger one, and a strong field might favour that. On this route the covalently bonded groups keep their own atoms, while on that one they exchange atoms.", "The polarisation by this route is under 0.3 μC/cm², which the calculation doesn't resolve, and is given as 0. The polarisation by this route is the change from the reference, a non-polar structure halfway to the reversed crystal, on the one branch that the Berry phase follows over 10 points of a path from there to the crystal, which are interpolated and not relaxed. It is the charge that this route carries, and one that moves other atoms, or turns whole molecules, can give another size or the opposite sign.", "The path has a hump, 62% of the way from the crystal to the reference. It may be far smaller or absent on a better path, and another route could be easier. Without the hump, the barrier would be the reference's own height.", "No switching field is given, since the polarisation is under 1 μC/cm².", "The path has a gap at every point that was calculated.", "Another reference, in space group P6_3/m, lies 133 meV per atom above the crystal. Its unrelaxed path's barrier is 133 meV per atom. By that route the polarisation would be 48.2 μC/cm² along −c, since other atoms end in other places, and so more or less charge is carried across the crystal.", "The search went on to far references, which take a large shear, or a shift of over 1.2 Å for some atom or 0.56 Å as a root mean square. Their paths' values are printed only for comparison, since a real crystal may well not switch by so long a route.", "A far one, in space group P6_3/mmc, lies 264 meV per atom above the crystal. Its unrelaxed path's barrier is 264 meV per atom, and it carries 48.2 μC/cm².", "References in which each separate covalent group keeps its own atoms were tried too."]}, "run_times": {"this_property": ["r²SCAN relaxation, 3 runs (16 atoms): from 13 s (54 k-points, 2 steps) to 51 s (45 k-points, 10 steps) on 4 vCPUs (AMD EPYC), summing to 1.9 min.", "r²SCAN relaxation, 6 runs (16 atoms): from 8 s (144 k-points, 2 steps) to 35 s (140 k-points, 2 steps) on 16 vCPUs, summing to 99 s.", "r²SCAN relaxation, 3 runs (16 atoms): from 52 s (36 k-points, 2 steps) to 3.1 min (120 k-points, 2 steps) on 4 vCPUs (Intel Xeon), summing to 5.6 min.", "r²SCAN single point with band energies, 3 runs (16 atoms, 36 k-points): from 9 s (bands at 10 k-points) to 63 s (bands at 93 k-points) on 4 vCPUs (Intel Xeon), summing to 1.7 min.", "r²SCAN single point with Berry-phase polarisation, 10 runs (16 atoms, 80 k-points): 48 s to 2.3 min each on 4 vCPUs (Intel Xeon), summing to 17 min.", "r²SCAN single point with band energies, 3 runs (16 atoms, 54 k-points): from 5 s (bands at 52 k-points) to 9 s (bands at 41 k-points) on 16 vCPUs, summing to 20 s.", "r²SCAN single point with band energies, 4 runs (16 atoms, 54 k-points): from 7 s (bands at 6 k-points) to 14 s (bands at 14 k-points) on 4 vCPUs, summing to 46 s.", "r²SCAN single point with Berry-phase polarisation, 17 runs (16 atoms): from 14 s (128 k-points) to 29 s (144 k-points) on 4 vCPUs, summing to 5.5 min.", "The learned potential PET-OMat, screening of polarisation-switching paths (16 atoms, 3 paths): 18 s on 4 vCPUs (AMD EPYC).", "Together these used 2.7 vCPU-hours."]}}